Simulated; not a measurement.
{"series": "A free film of a compound in the phase monoclinic (P2₁/c) with (-111) faces, 6 layers of cations thick, at its crystal's own lattice, bare, doped with 1 × (2 Y for the host's cation and 1 O vacancy) in the cell", "what_changes": "the compound", "about": "These values are gathered from the members' own records, and the series may have further members that aren't given here. A pair of members is compared in the methods that have both. The methods disagree on it if two put it in opposite orders, each by more than any stated margin, and it's otherwise too close to tell if one is within that margin. Signs are counted likewise. A percentage is null where the mean size is within the margin. Agreement between methods doesn't show that they're right.", "quantities": [{"quantity": "the segregation energy from the middle to the top layer, in eV for each atom of the first-named dopant", "methods_and_checks": ["Single points, in VASP unless another code is named, on r²SCAN+rVV10 structures that the learned potential PET-MAD searched, at 0 K with static nuclei. One-shot HSE06 is HSE06's energy and levels on r²SCAN+rVV10's orbitals, without self-consistency. Each member is in the lowest form that was found to keep its phase and its dopants' depth, and their sites in those needn't be alike. r²SCAN+rVV10's segregation energies, against 4 estimated from annealed surfaces (Y in ZrO2 and Al2O3, Ca in MgO and Mg in Al2O3): 143% off on average (our mark is 50%), and 3 are too large in size; 4 of 4 have the right sign. This missed our marks. Their trends across dopants, and the solution energies, are unchecked. A search with twice the effort, from another seed, found a lower form, by over 0.05 eV a cell, in 3 of 35 of the dopants' depths that keep their phase. The largest gain was 1.05 eV a cell, or 70% of their mean solution energy."], "members": [{"member": "HfO2", "note": "Its record lists doubts. With the dopants in the second layer, the O vacancy has ended at or partly at the top face, so the values there include its own segregation.", "r²SCAN+rVV10": -1.236, "r²SCAN": -1.195, "PBEsol": -1.124, "LDA": -1.164, "one-shot HSE06": -1.155}, {"member": "ZrO2", "note": "Its record lists doubts. With the dopants in the second layer, the O vacancy has ended at or partly at the top face, so the values there include its own segregation.", "r²SCAN+rVV10": -1.004, "r²SCAN": -0.979, "PBEsol": -0.949, "LDA": -0.992, "one-shot HSE06": -0.986}, {"member": "Hf0.5Zr0.5O2", "note": "Its record lists doubts. With the dopants in the second layer, the O vacancy has ended at or partly at the top face, so the values there include its own segregation.", "r²SCAN+rVV10": -1.122, "r²SCAN": -1.085, "PBEsol": -1.032, "LDA": -1.073, "one-shot HSE06": -1.061}], "agreement": {"margin": 0.03, "all methods": {"on_each_member's_sign": {"agree": 3, "disagree": 0}, "on_each_pair's_order": {"agree": 3, "disagree": 0}}, "r²SCAN against r²SCAN+rVV10": {"on_each_member's_sign": {"agree": 3, "disagree": 0}, "on_each_pair's_order": {"agree": 3, "disagree": 0}, "mean_difference": 0.0343, "mean_absolute_difference_as_percent_of_the_mean_size": 3.1, "mean_absolute_difference_in_changes_between_members_as_percent_of_their_mean_size": 6.9}, "PBEsol against r²SCAN+rVV10": {"on_each_member's_sign": {"agree": 3, "disagree": 0}, "on_each_pair's_order": {"agree": 3, "disagree": 0}, "mean_difference": 0.0857, "mean_absolute_difference_as_percent_of_the_mean_size": 7.6, "mean_absolute_difference_in_changes_between_members_as_percent_of_their_mean_size": 24.6}, "LDA against r²SCAN+rVV10": {"on_each_member's_sign": {"agree": 3, "disagree": 0}, "on_each_pair's_order": {"agree": 3, "disagree": 0}, "mean_difference": 0.0443, "mean_absolute_difference_as_percent_of_the_mean_size": 4.0, "mean_absolute_difference_in_changes_between_members_as_percent_of_their_mean_size": 25.9}, "one-shot HSE06 against r²SCAN+rVV10": {"on_each_member's_sign": {"agree": 3, "disagree": 0}, "on_each_pair's_order": {"agree": 3, "disagree": 0}, "mean_difference": 0.0533, "mean_absolute_difference_as_percent_of_the_mean_size": 4.8, "mean_absolute_difference_in_changes_between_members_as_percent_of_their_mean_size": 27.2}}}, {"quantity": "the segregation energy from the middle to the second layer, in eV for each atom of the first-named dopant", "methods_and_checks": ["Single points, in VASP unless another code is named, on r²SCAN+rVV10 structures that the learned potential PET-MAD searched, at 0 K with static nuclei. One-shot HSE06 is HSE06's energy and levels on r²SCAN+rVV10's orbitals, without self-consistency. Each member is in the lowest form that was found to keep its phase and its dopants' depth, and their sites in those needn't be alike. r²SCAN+rVV10's segregation energies, against 4 estimated from annealed surfaces (Y in ZrO2 and Al2O3, Ca in MgO and Mg in Al2O3): 143% off on average (our mark is 50%), and 3 are too large in size; 4 of 4 have the right sign. This missed our marks. Their trends across dopants, and the solution energies, are unchecked. A search with twice the effort, from another seed, found a lower form, by over 0.05 eV a cell, in 3 of 35 of the dopants' depths that keep their phase. The largest gain was 1.05 eV a cell, or 70% of their mean solution energy."], "members": [{"member": "HfO2", "note": "Its record lists doubts. With the dopants in the second layer, the O vacancy has ended at or partly at the top face, so the values there include its own segregation.", "r²SCAN+rVV10": -0.535, "r²SCAN": -0.509, "PBEsol": -0.505, "LDA": -0.572, "one-shot HSE06": -0.512}, {"member": "ZrO2", "note": "Its record lists doubts. With the dopants in the second layer, the O vacancy has ended at or partly at the top face, so the values there include its own segregation.", "r²SCAN+rVV10": -0.547, "r²SCAN": -0.503, "PBEsol": -0.506, "LDA": -0.598, "one-shot HSE06": -0.505}, {"member": "Hf0.5Zr0.5O2", "note": "Its record lists doubts. With the dopants in the second layer, the O vacancy has ended at or partly at the top face, so the values there include its own segregation.", "r²SCAN+rVV10": -0.533, "r²SCAN": -0.503, "PBEsol": -0.507, "LDA": -0.587, "one-shot HSE06": -0.512}], "agreement": {"margin": 0.03, "all methods": {"on_each_member's_sign": {"agree": 3, "disagree": 0}, "on_each_pair's_order": {"agree": 0, "disagree": 0, "too_close_to_tell": 3}}, "r²SCAN against r²SCAN+rVV10": {"on_each_member's_sign": {"agree": 3, "disagree": 0}, "on_each_pair's_order": {"agree": 0, "disagree": 0, "too_close_to_tell": 3}, "mean_difference": 0.0333, "mean_absolute_difference_as_percent_of_the_mean_size": 6.2, "mean_absolute_difference_in_changes_between_members_as_percent_of_their_mean_size": null}, "PBEsol against r²SCAN+rVV10": {"on_each_member's_sign": {"agree": 3, "disagree": 0}, "on_each_pair's_order": {"agree": 0, "disagree": 0, "too_close_to_tell": 3}, "mean_difference": 0.0323, "mean_absolute_difference_as_percent_of_the_mean_size": 6.0, "mean_absolute_difference_in_changes_between_members_as_percent_of_their_mean_size": null}, "LDA against r²SCAN+rVV10": {"on_each_member's_sign": {"agree": 3, "disagree": 0}, "on_each_pair's_order": {"agree": 0, "disagree": 0, "too_close_to_tell": 3}, "mean_difference": -0.0473, "mean_absolute_difference_as_percent_of_the_mean_size": 8.8, "mean_absolute_difference_in_changes_between_members_as_percent_of_their_mean_size": null}, "one-shot HSE06 against r²SCAN+rVV10": {"on_each_member's_sign": {"agree": 3, "disagree": 0}, "on_each_pair's_order": {"agree": 0, "disagree": 0, "too_close_to_tell": 3}, "mean_difference": 0.0287, "mean_absolute_difference_as_percent_of_the_mean_size": 5.3, "mean_absolute_difference_in_changes_between_members_as_percent_of_their_mean_size": null}}}, {"quantity": "the segregation energy from the second to the top layer, in eV for each atom of the first-named dopant", "methods_and_checks": ["Single points, in VASP unless another code is named, on r²SCAN+rVV10 structures that the learned potential PET-MAD searched, at 0 K with static nuclei. One-shot HSE06 is HSE06's energy and levels on r²SCAN+rVV10's orbitals, without self-consistency. Each member is in the lowest form that was found to keep its phase and its dopants' depth, and their sites in those needn't be alike. r²SCAN+rVV10's segregation energies, against 4 estimated from annealed surfaces (Y in ZrO2 and Al2O3, Ca in MgO and Mg in Al2O3): 143% off on average (our mark is 50%), and 3 are too large in size; 4 of 4 have the right sign. This missed our marks. Their trends across dopants, and the solution energies, are unchecked. A search with twice the effort, from another seed, found a lower form, by over 0.05 eV a cell, in 3 of 35 of the dopants' depths that keep their phase. The largest gain was 1.05 eV a cell, or 70% of their mean solution energy."], "members": [{"member": "HfO2", "note": "Its record lists doubts. With the dopants in the second layer, the O vacancy has ended at or partly at the top face, so the values there include its own segregation.", "r²SCAN+rVV10": -0.7, "r²SCAN": -0.686, "PBEsol": -0.619, "LDA": -0.593, "one-shot HSE06": -0.643}, {"member": "ZrO2", "note": "Its record lists doubts. With the dopants in the second layer, the O vacancy has ended at or partly at the top face, so the values there include its own segregation.", "r²SCAN+rVV10": -0.457, "r²SCAN": -0.476, "PBEsol": -0.443, "LDA": -0.394, "one-shot HSE06": -0.481}, {"member": "Hf0.5Zr0.5O2", "note": "Its record lists doubts. With the dopants in the second layer, the O vacancy has ended at or partly at the top face, so the values there include its own segregation.", "r²SCAN+rVV10": -0.59, "r²SCAN": -0.581, "PBEsol": -0.525, "LDA": -0.486, "one-shot HSE06": -0.549}], "agreement": {"margin": 0.03, "all methods": {"on_each_member's_sign": {"agree": 3, "disagree": 0}, "on_each_pair's_order": {"agree": 3, "disagree": 0}}, "r²SCAN against r²SCAN+rVV10": {"on_each_member's_sign": {"agree": 3, "disagree": 0}, "on_each_pair's_order": {"agree": 3, "disagree": 0}, "mean_difference": 0.00133, "mean_absolute_difference_as_percent_of_the_mean_size": 2.4, "mean_absolute_difference_in_changes_between_members_as_percent_of_their_mean_size": 13.6}, "PBEsol against r²SCAN+rVV10": {"on_each_member's_sign": {"agree": 3, "disagree": 0}, "on_each_pair's_order": {"agree": 3, "disagree": 0}, "mean_difference": 0.0533, "mean_absolute_difference_as_percent_of_the_mean_size": 9.2, "mean_absolute_difference_in_changes_between_members_as_percent_of_their_mean_size": 27.6}, "LDA against r²SCAN+rVV10": {"on_each_member's_sign": {"agree": 3, "disagree": 0}, "on_each_pair's_order": {"agree": 3, "disagree": 0}, "mean_difference": 0.0913, "mean_absolute_difference_as_percent_of_the_mean_size": 15.7, "mean_absolute_difference_in_changes_between_members_as_percent_of_their_mean_size": 18.1}, "one-shot HSE06 against r²SCAN+rVV10": {"on_each_member's_sign": {"agree": 3, "disagree": 0}, "on_each_pair's_order": {"agree": 3, "disagree": 0}, "mean_difference": 0.0247, "mean_absolute_difference_as_percent_of_the_mean_size": 7.0, "mean_absolute_difference_in_changes_between_members_as_percent_of_their_mean_size": 33.3}}}, {"quantity": "the solution energy in the middle, against the dopants' and the host's own compounds, in eV for each atom of the first-named dopant", "methods_and_checks": ["Single points, in VASP unless another code is named, on r²SCAN+rVV10 structures that the learned potential PET-MAD searched, at 0 K with static nuclei. One-shot HSE06 is HSE06's energy and levels on r²SCAN+rVV10's orbitals, without self-consistency. Each member is in the lowest form that was found to keep its phase and its dopants' depth, and their sites in those needn't be alike. r²SCAN+rVV10's segregation energies, against 4 estimated from annealed surfaces (Y in ZrO2 and Al2O3, Ca in MgO and Mg in Al2O3): 143% off on average (our mark is 50%), and 3 are too large in size; 4 of 4 have the right sign. This missed our marks. Their trends across dopants, and the solution energies, are unchecked. A search with twice the effort, from another seed, found a lower form, by over 0.05 eV a cell, in 3 of 35 of the dopants' depths that keep their phase. The largest gain was 1.05 eV a cell, or 70% of their mean solution energy."], "members": [{"member": "HfO2", "note": "Its record lists doubts. With the dopants in the second layer, the O vacancy has ended at or partly at the top face, so the values there include its own segregation.", "r²SCAN+rVV10": 0.818, "r²SCAN": 0.823, "PBEsol": 0.768, "LDA": 0.73, "one-shot HSE06": 0.789}, {"member": "ZrO2", "note": "Its record lists doubts. With the dopants in the second layer, the O vacancy has ended at or partly at the top face, so the values there include its own segregation.", "r²SCAN+rVV10": 0.698, "r²SCAN": 0.708, "PBEsol": 0.661, "LDA": 0.635, "one-shot HSE06": 0.687}, {"member": "Hf0.5Zr0.5O2", "note": "Its record lists doubts. With the dopants in the second layer, the O vacancy has ended at or partly at the top face, so the values there include its own segregation.", "r²SCAN+rVV10": 0.749, "r²SCAN": 0.757, "PBEsol": 0.698, "LDA": 0.667, "one-shot HSE06": 0.728}], "agreement": {"margin": 0.03, "all methods": {"on_each_member's_sign": {"agree": 3, "disagree": 0}, "on_each_pair's_order": {"agree": 3, "disagree": 0}}, "r²SCAN against r²SCAN+rVV10": {"on_each_member's_sign": {"agree": 3, "disagree": 0}, "on_each_pair's_order": {"agree": 3, "disagree": 0}, "mean_difference": 0.00767, "mean_absolute_difference_as_percent_of_the_mean_size": 1.0, "mean_absolute_difference_in_changes_between_members_as_percent_of_their_mean_size": 4.2}, "PBEsol against r²SCAN+rVV10": {"on_each_member's_sign": {"agree": 3, "disagree": 0}, "on_each_pair's_order": {"agree": 3, "disagree": 0}, "mean_difference": -0.046, "mean_absolute_difference_as_percent_of_the_mean_size": 6.1, "mean_absolute_difference_in_changes_between_members_as_percent_of_their_mean_size": 11.7}, "LDA against r²SCAN+rVV10": {"on_each_member's_sign": {"agree": 3, "disagree": 0}, "on_each_pair's_order": {"agree": 3, "disagree": 0}, "mean_difference": -0.0777, "mean_absolute_difference_as_percent_of_the_mean_size": 10.3, "mean_absolute_difference_in_changes_between_members_as_percent_of_their_mean_size": 20.8}, "one-shot HSE06 against r²SCAN+rVV10": {"on_each_member's_sign": {"agree": 3, "disagree": 0}, "on_each_pair's_order": {"agree": 3, "disagree": 0}, "mean_difference": -0.0203, "mean_absolute_difference_as_percent_of_the_mean_size": 2.7, "mean_absolute_difference_in_changes_between_members_as_percent_of_their_mean_size": 15.0}}}, {"quantity": "the solution energy in the top layer, against the dopants' and the host's own compounds, in eV for each atom of the first-named dopant", "methods_and_checks": ["Single points, in VASP unless another code is named, on r²SCAN+rVV10 structures that the learned potential PET-MAD searched, at 0 K with static nuclei. One-shot HSE06 is HSE06's energy and levels on r²SCAN+rVV10's orbitals, without self-consistency. Each member is in the lowest form that was found to keep its phase and its dopants' depth, and their sites in those needn't be alike. r²SCAN+rVV10's segregation energies, against 4 estimated from annealed surfaces (Y in ZrO2 and Al2O3, Ca in MgO and Mg in Al2O3): 143% off on average (our mark is 50%), and 3 are too large in size; 4 of 4 have the right sign. This missed our marks. Their trends across dopants, and the solution energies, are unchecked. A search with twice the effort, from another seed, found a lower form, by over 0.05 eV a cell, in 3 of 35 of the dopants' depths that keep their phase. The largest gain was 1.05 eV a cell, or 70% of their mean solution energy."], "members": [{"member": "HfO2", "note": "Its record lists doubts. With the dopants in the second layer, the O vacancy has ended at or partly at the top face, so the values there include its own segregation.", "r²SCAN+rVV10": -0.417, "r²SCAN": -0.373, "PBEsol": -0.356, "LDA": -0.434, "one-shot HSE06": -0.366}, {"member": "ZrO2", "note": "Its record lists doubts. With the dopants in the second layer, the O vacancy has ended at or partly at the top face, so the values there include its own segregation.", "r²SCAN+rVV10": -0.306, "r²SCAN": -0.271, "PBEsol": -0.288, "LDA": -0.357, "one-shot HSE06": -0.299}, {"member": "Hf0.5Zr0.5O2", "note": "Its record lists doubts. With the dopants in the second layer, the O vacancy has ended at or partly at the top face, so the values there include its own segregation.", "r²SCAN+rVV10": -0.374, "r²SCAN": -0.328, "PBEsol": -0.333, "LDA": -0.405, "one-shot HSE06": -0.333}], "agreement": {"margin": 0.03, "all methods": {"on_each_member's_sign": {"agree": 3, "disagree": 0}, "on_each_pair's_order": {"agree": 2, "disagree": 0, "too_close_to_tell": 1}}, "r²SCAN against r²SCAN+rVV10": {"on_each_member's_sign": {"agree": 3, "disagree": 0}, "on_each_pair's_order": {"agree": 3, "disagree": 0}, "mean_difference": 0.0417, "mean_absolute_difference_as_percent_of_the_mean_size": 11.4, "mean_absolute_difference_in_changes_between_members_as_percent_of_their_mean_size": 9.9}, "PBEsol against r²SCAN+rVV10": {"on_each_member's_sign": {"agree": 3, "disagree": 0}, "on_each_pair's_order": {"agree": 2, "disagree": 0, "too_close_to_tell": 1}, "mean_difference": 0.04, "mean_absolute_difference_as_percent_of_the_mean_size": 10.9, "mean_absolute_difference_in_changes_between_members_as_percent_of_their_mean_size": 38.7}, "LDA against r²SCAN+rVV10": {"on_each_member's_sign": {"agree": 3, "disagree": 0}, "on_each_pair's_order": {"agree": 2, "disagree": 0, "too_close_to_tell": 1}, "mean_difference": -0.033, "mean_absolute_difference_as_percent_of_the_mean_size": 9.0, "mean_absolute_difference_in_changes_between_members_as_percent_of_their_mean_size": 30.6}, "one-shot HSE06 against r²SCAN+rVV10": {"on_each_member's_sign": {"agree": 3, "disagree": 0}, "on_each_pair's_order": {"agree": 3, "disagree": 0}, "mean_difference": 0.033, "mean_absolute_difference_as_percent_of_the_mean_size": 9.0, "mean_absolute_difference_in_changes_between_members_as_percent_of_their_mean_size": 39.6}}}, {"quantity": "the change in the top's vacuum level over the bottom's, with the dopants in the top layer, in eV", "methods_and_checks": ["Single points, in VASP unless another code is named, on r²SCAN+rVV10 structures that the learned potential PET-MAD searched, at 0 K with static nuclei. One-shot HSE06 is HSE06's energy and levels on r²SCAN+rVV10's orbitals, without self-consistency. Each member is in the lowest form that was found to keep its phase and its dopants' depth, and their sites in those needn't be alike. It hasn't been checked against measurements. A search with twice the effort, from another seed, found a lower form, by over 0.05 eV a cell, in 3 of 35 of the dopants' depths that keep their phase. The largest gain was 1.05 eV a cell, or 70% of their mean solution energy. A doped film often has several nearly tied forms, and which is lowest can change the vacuum's step by 1 eV, or as much as its whole size."], "members": [{"member": "HfO2", "note": "Its record lists doubts. With the dopants in the second layer, the O vacancy has ended at or partly at the top face, so the values there include its own segregation.", "r²SCAN+rVV10": -1.14, "r²SCAN": -1.14, "PBEsol": -1.09, "LDA": -1.1}, {"member": "ZrO2", "note": "Its record lists doubts. With the dopants in the second layer, the O vacancy has ended at or partly at the top face, so the values there include its own segregation.", "r²SCAN+rVV10": -1.05, "r²SCAN": -1.05, "PBEsol": -1.01, "LDA": -1.01}, {"member": "Hf0.5Zr0.5O2", "note": "Its record lists doubts. With the dopants in the second layer, the O vacancy has ended at or partly at the top face, so the values there include its own segregation.", "r²SCAN+rVV10": -1.11, "r²SCAN": -1.11, "PBEsol": -1.07, "LDA": -1.07}], "agreement": {"margin": 0.05, "all methods": {"on_each_member's_sign": {"agree": 3, "disagree": 0}, "on_each_pair's_order": {"agree": 2, "disagree": 0, "too_close_to_tell": 1}}, "r²SCAN against r²SCAN+rVV10": {"on_each_member's_sign": {"agree": 3, "disagree": 0}, "on_each_pair's_order": {"agree": 2, "disagree": 0, "too_close_to_tell": 1}, "mean_difference": 0.0, "mean_absolute_difference_as_percent_of_the_mean_size": 0.0, "mean_absolute_difference_in_changes_between_members_as_percent_of_their_mean_size": 0.0}, "PBEsol against r²SCAN+rVV10": {"on_each_member's_sign": {"agree": 3, "disagree": 0}, "on_each_pair's_order": {"agree": 2, "disagree": 0, "too_close_to_tell": 1}, "mean_difference": 0.0433, "mean_absolute_difference_as_percent_of_the_mean_size": 3.9, "mean_absolute_difference_in_changes_between_members_as_percent_of_their_mean_size": 11.1}, "LDA against r²SCAN+rVV10": {"on_each_member's_sign": {"agree": 3, "disagree": 0}, "on_each_pair's_order": {"agree": 2, "disagree": 0, "too_close_to_tell": 1}, "mean_difference": 0.04, "mean_absolute_difference_as_percent_of_the_mean_size": 3.6, "mean_absolute_difference_in_changes_between_members_as_percent_of_their_mean_size": 0.0}}}]}